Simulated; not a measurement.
{"formula": "La2Rh4ZnP3", "space_group": "P-4m2", "property": "optical response and colour of a metal", "method": {"name": "r²SCAN", "program": "dft", "known_error": "In our tests on 21 metals, its reflectance near 633 nm missed the measured one by 4 percentage points in the median, but by 19 to 28 in copper, TiN and AuAl₂, and in an earlier test by 38 in VN."}, "notes": ["The spectrum is that of independent particles, without local fields or spin–orbit coupling. The free electrons' damping isn't calculated, but taken as 0.1 eV. The transitions between bands are smeared by 0.1 eV, and their lifetimes, which would smooth peaks and dips, are left out.", "A reflectance is a flat surface's at normal incidence, and the colour is that of its mirror reflection in daylight. They and ε are means over polarisations. The film is free-standing and has that mean ε, and the sunlight is AM1.5G. The sphere is far smaller than the wavelength, and a value for a range is a mean over photon energy. The dip is the lowest clear local minimum from 390 to 750 nm, and its place is only rough.", "r²SCAN misplaces the f levels of La, so the transitions from or to them are unreliable.", "The lowest plasmon is taken as the first energy at which ε₁ rises through zero with an ε₂ under 2, or under 5 if that zero is sharp. The strongest peak of energy loss can lie far higher. Over 8 eV ε₁ often grazes zero, so the plasmon can be many eV wide, and another zero could have counted. Its energy hasn't been tested against measurement."], "structure": {"cell": {"a": 4.147, "c": 9.941}, "sites": [["La", "2g", 0, 0.5, 0.2536], ["Rh", "1a", 0, 0, 0], ["Rh", "1b", 0.5, 0.5, 0], ["Rh", "2g", 0, 0.5, 0.6306], ["Zn", "1c", 0.5, 0.5, 0.5], ["P", "1d", 0, 0, 0.5], ["P", "2g", 0, 0.5, 0.8669]], "relaxed_in": "r²SCAN", "starting_structure": "a calculated one from the Alexandria database"}, "values": {"unscreened_plasma_energy_of_free_electrons_eV": 3.11, "least_unscreened_plasma_energy_over_polarisations_eV": 1.87, "polarisation_of_plasmon_and_onset": "across c", "lowest_plasmon_eV": 16.12, "interband_onset_eV": null, "reflectance_percent": {"450 nm": 44, "550 nm": 46, "633 nm": 50, "650 nm": 50}, "permittivity_at_633_nm": {"ε1": 2.9, "ε2": 18}, "dip_in_reflectance": {"wavelength_nm": 460, "reflectance_percent": 44}, "interband_ε2": {"0.5 eV": 48, "0.75 eV": 27, "1 eV": 28, "1.25 eV": 27, "1.5 eV": 19, "2 eV": 17, "3 eV": 15, "5 eV": 8.2}, "colour_CIELAB": {"L*": 74, "a*": 3, "b*": 2, "C*": 3}, "sunlight_absorbed_by_an_opaque_piece_percent": 48, "daylight_through_a_10_nm_film_percent": 29, "width_of_hyperbolic_range_eV": 0.0, "absorption_of_a_small_sphere_in_water_um2_per_um3": {"400 to 700 nm": 15, "700 to 1350 nm": 5.7}, "mean_interband_ε2_from_800_to_2500_nm": 28}, "ground_state": {"method": "r²SCAN", "program": "dft", "energy_above_hull_meV_per_atom": 47, "magnetic_order": "none"}, "notes_on_the_results": {"notes": ["The free electrons' plasma energy is 3.11 eV (3.6 across c and 1.9 along c). The plasmon is given for light polarised across c, where the crystal conducts best. That polarisation's ε₁ first rises through zero at 0.80 eV, but with an ε₂ of 20 that is too damped to count as a plasmon. The lowest zero that is sharp, or has little loss, is the plasmon at 16.12 eV.", "For light polarised across c, the ε₂ of the transitions between bands is already over 1 at 0.3 eV, the lowest energy that is looked at, so no onset is given. A clear window, in which it stays under 1 just above the plasmon, is looked for only where the plasmon lies under 5 eV.", "At 633 nm, by axis, ε is 5.3 + 18i across c and −2.0 + 17i along c. Depending on the polarisation, it reflects 48% across c and 54% along c, a contrast of 6 points.", "The absorption of a small sphere of it in water has no strong, clear peak between 0.5 and 5 eV, but rises to 47 μm² per μm³ by 5 eV. The sphere's plasmon needs ε₁ near −3.5 and a small ε₂.", "From 1.23 eV to 2.24 eV, ε₁ is negative for one polarisation and positive for another, and that is the widest of several such stretches. But to count as hyperbolic it has to be larger in size than ε₂ in both, and no such range is 0.05 eV wide. Within that stretch it comes nearest at 1.48 eV, where ε is 4.5 + 17i across c and −4.6 + 26i along c."]}, "run_times": {"this_property": ["r²SCAN single point with independent-particle optics (10 atoms, 384 k-points, 192-point k-mesh for the optics, 155 bands, k·p interpolation between the k-points): 2.1 min on 4 vCPUs (AMD EPYC)."]}}